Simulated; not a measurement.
{"formula": "Ba3Cu2Al7", "space_group": "R-3m", "property": "Bader charges", "method": {"name": "r²SCAN, with Bader's analysis of the density", "program": "our DFT code", "known_error": "In our tests on over 100 crystals, our DFT code's and VASP's mean charges of an element differed by 0.01 e in the median, and by about 0.3 e at most, in perchlorates, where our DFT code's match a calculation with all the electrons."}, "notes": ["Sites are numbered by element in the order of the structure's list, and are given only where an element's atoms differ by 0.05 e or more.", "A Bader charge is not an oxidation state: in a salt it's usually smaller, and in an alloy it also counts how the atoms share the space.", "Our own script averages the atoms' charges, and gives any maximum of the density on a bond between two like atoms of a non-metal or metalloid to those atoms.", "Electrons between the atoms, as in an electride, count as an atom's unless the density has a maximum there."], "structure": {"cell": {"a": 5.932, "c": 26.628}, "sites": [["Ba", "3a", 0, 0, 0], ["Ba", "6c", 0, 0, 0.1437], ["Cu", "6c", 0, 0, 0.3349], ["Al", "3b", 0, 0, 0.5], ["Al", "18h", 0.1662, 0.8338, 0.2609]], "relaxed_in": "r²SCAN", "starting_structure": "a calculated one from the Open Quantum Materials Database"}, "values": {"mean_charges_e": {"Ba": 1.03, "Cu": -1.51, "Al": -0.01}, "charges_of_unlike_sites_e": {"Ba1": 1.12, "Ba2": 0.98, "Al1": -0.42, "Al2": 0.06}, "mean_basin_volumes_Å3": {"Ba": 26.0, "Cu": 22.4, "Al": 21.1}}, "ground_state": {"method": "r²SCAN", "program": "our DFT code", "energy_above_hull_meV_per_atom": 89, "magnetic_order": "none"}, "run_times": {"this_property": ["Our DFT code, r²SCAN single point with Bader charges (12 atoms, 392 k-points): 55 s on 4 vCPUs (Intel Xeon)."]}}